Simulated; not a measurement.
{"formula": "AcPdScSe3", "space_group": "P2_1/m", "property": "Bader charges", "method": {"name": "r²SCAN, with Bader's analysis of the density", "program": "our DFT code", "known_error": "In our tests on over 100 crystals, our DFT code's and VASP's mean charges of an element differed by 0.01 e in the median, and by about 0.3 e at most, in perchlorates, where our DFT code's match a calculation with all the electrons."}, "notes": ["Sites are numbered by element in the order of the structure's list, and are given only where an element's atoms differ by 0.05 e or more.", "A Bader charge is not an oxidation state: in a salt it's usually smaller, and in an alloy it also counts how the atoms share the space.", "Our own script averages the atoms' charges, and gives any maximum of the density on a bond between two like atoms of a non-metal or metalloid to those atoms.", "The values leave out spin–orbit coupling."], "caution": "The crystal's structure or ground state is in some doubt; see the notes after the results.", "values": {"mean_charges_e": {"Pd": -0.26, "Sc": 1.76, "Ac": 1.94, "Se": -1.15}, "charges_of_unlike_sites_e": {"Se1": -1.14, "Se2": -1.29, "Se3": -1.01}, "mean_basin_volumes_Å3": {"Pd": 19.4, "Sc": 10.9, "Ac": 24.5, "Se": 29.1}}, "structure": {"cell": {"a": 7.752, "b": 4.068, "c": 9.369, "beta": 105.97}, "sites": [["Pd", "2e", 0.0917, 0.25, 0.1017], ["Sc", "2e", 0.6921, 0.25, 0.671], ["Ac", "2e", 0.2244, 0.25, 0.7814], ["Se", "2e", 0.0854, 0.25, 0.3694], ["Se", "2e", 0.5628, 0.25, 0.3632], ["Se", "2e", 0.7121, 0.25, 0.9576]], "relaxed_in": "r²SCAN", "starting_structure": "a calculated one from the Alexandria database"}, "ground_state": {"method": "r²SCAN", "program": "our DFT code", "energy_above_hull_meV_per_atom": 72, "magnetic_order": "none"}, "notes_on_the_results": {"notes": ["The remaining notes are on the crystal's structure and ground state.", "In r²SCAN, a gap as narrow as this crystal's is often half the real one, or less."]}, "run_times": {"this_property": ["Our DFT code, r²SCAN single point with Bader charges (12 atoms, 320 k-points): 39 s on 16 vCPUs (Intel Xeon)."]}}